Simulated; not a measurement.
{"series": "Ions by the loss of Me from GaMe2X, in the gas", "what_changes": "the ligand X", "about": "These values are gathered from the members' own records, and the series may have further members that aren't given here. A pair of members is compared in the methods that have both. The methods disagree on it if two put it in opposite orders, each by more than any stated margin, and it's otherwise too close to tell if one is within that margin. Signs are counted likewise. A percentage is null where the mean size is within the margin. Agreement between methods doesn't show that they're right.", "quantities": [{"quantity": "the threshold at 0 K of dissociative attachment, with the electron on what is lost, in eV", "methods_and_checks": ["A threshold is the least energy that an electron has to bring for the parts at rest, with no barrier or resonance calculated, and a negative one means that the step gives out energy. Single points in PySCF, in a triple-zeta basis with diffuse functions (quadruple zeta for CCSD(T)), on ωB97X-D3(BJ) structures, with a shared spin–orbit shift and, unless the value is vertical, zero-point energy. A member may never have been made. Each ion has the lowest form that any start reached. Other isomers weren't searched for, and may lie lower. Thresholds of attachment aren't checked against measurements."], "members": [{"member": "e⁻ + GaCpMe2 → GaCpMe + CH3⁻ (X = Cp)", "ωB97M-V": 3.06, "PBE0-D3(BJ)": 3.11, "r²SCAN-D4": 3.02, "B2GP-PLYP-D3(BJ)": 3.16, "CCSD(T)": 3.1}, {"member": "e⁻ + Ga(MeCp)Me2 → Ga(MeCp)Me + CH3⁻ (X = MeCp, methylcyclopentadienyl)", "ωB97M-V": 3.06, "PBE0-D3(BJ)": 3.13, "r²SCAN-D4": 3.04, "B2GP-PLYP-D3(BJ)": 3.16}, {"member": "e⁻ + Ga(EtCp)Me2 → Ga(EtCp)Me + CH3⁻ (X = EtCp, ethylcyclopentadienyl)", "ωB97M-V": 3.07, "PBE0-D3(BJ)": 3.14, "r²SCAN-D4": 3.04, "B2GP-PLYP-D3(BJ)": 3.16}, {"member": "e⁻ + Ga(C5Me5)Me2 → Ga(C5Me5)Me + CH3⁻ (X = C5Me5, pentamethylcyclopentadienyl)", "ωB97M-V": 2.97, "PBE0-D3(BJ)": 3.02, "r²SCAN-D4": 2.92, "B2GP-PLYP-D3(BJ)": 3.07}, {"member": "e⁻ + Ga(allyl)Me2 → Ga(allyl)Me + CH3⁻ (X = allyl, allyl)", "ωB97M-V": 3.14, "PBE0-D3(BJ)": 3.14, "r²SCAN-D4": 3.05, "B2GP-PLYP-D3(BJ)": 3.18, "CCSD(T)": 3.17}, {"member": "e⁻ + GaHMe2 → GaHMe + CH3⁻ (X = H)", "ωB97M-V": 3.18, "PBE0-D3(BJ)": 3.21, "r²SCAN-D4": 3.11, "B2GP-PLYP-D3(BJ)": 3.24, "CCSD(T)": 3.2}, {"member": "e⁻ + GaMe3 → GaMe2 + CH3⁻ (X = Me)", "ωB97M-V": 3.18, "PBE0-D3(BJ)": 3.2, "r²SCAN-D4": 3.11, "B2GP-PLYP-D3(BJ)": 3.22, "CCSD(T)": 3.21}, {"member": "e⁻ + GaMe2Et → GaMeEt + CH3⁻ (X = Et)", "ωB97M-V": 3.16, "PBE0-D3(BJ)": 3.18, "r²SCAN-D4": 3.09, "B2GP-PLYP-D3(BJ)": 3.2, "CCSD(T)": 3.2}, {"member": "e⁻ + GaMe2(nPr) → GaMe(nPr) + CH3⁻ (X = nPr, propyl)", "ωB97M-V": 3.19, "PBE0-D3(BJ)": 3.2, "r²SCAN-D4": 3.11, "B2GP-PLYP-D3(BJ)": 3.23, "CCSD(T)": 3.21}, {"member": "e⁻ + GaMe2(iPr) → GaMe(iPr) + CH3⁻ (X = iPr, isopropyl)", "ωB97M-V": 3.16, "PBE0-D3(BJ)": 3.17, "r²SCAN-D4": 3.07, "B2GP-PLYP-D3(BJ)": 3.2, "CCSD(T)": 3.18}, {"member": "e⁻ + GaMe2(nBu) → GaMe(nBu) + CH3⁻ (X = nBu, butyl)", "ωB97M-V": 3.19, "PBE0-D3(BJ)": 3.19, "r²SCAN-D4": 3.11, "B2GP-PLYP-D3(BJ)": 3.23, "CCSD(T)": 3.21}, {"member": "e⁻ + GaMe2(iBu) → GaMe(iBu) + CH3⁻ (X = iBu, isobutyl)", "ωB97M-V": 3.18, "PBE0-D3(BJ)": 3.18, "r²SCAN-D4": 3.1, "B2GP-PLYP-D3(BJ)": 3.22, "CCSD(T)": 3.21}, {"member": "e⁻ + GaMe2(tBu) → GaMe(tBu) + CH3⁻ (X = tBu, tert-butyl)", "ωB97M-V": 3.14, "PBE0-D3(BJ)": 3.14, "r²SCAN-D4": 3.05, "B2GP-PLYP-D3(BJ)": 3.17, "CCSD(T)": 3.16}, {"member": "e⁻ + GaMe2(CH2tBu) → GaMe(CH2tBu) + CH3⁻ (X = CH2tBu, neopentyl)", "ωB97M-V": 3.17, "PBE0-D3(BJ)": 3.16, "r²SCAN-D4": 3.08, "B2GP-PLYP-D3(BJ)": 3.2}, {"member": "e⁻ + GaMe2(CH2SiMe3) → GaMe(CH2SiMe3) + CH3⁻ (X = CH2SiMe3, trimethylsilylmethyl)", "ωB97M-V": 3.2, "PBE0-D3(BJ)": 3.21, "r²SCAN-D4": 3.12, "B2GP-PLYP-D3(BJ)": 3.24}, {"member": "e⁻ + GaMe2(CH2Ph) → GaMe(CH2Ph) + CH3⁻ (X = CH2Ph, benzyl)", "ωB97M-V": 3.14, "PBE0-D3(BJ)": 3.15, "r²SCAN-D4": 3.05, "B2GP-PLYP-D3(BJ)": 3.19}, {"member": "e⁻ + GaMe2(CF3) → GaMe(CF3) + CH3⁻ (X = CF3, trifluoromethyl)", "ωB97M-V": 3.22, "PBE0-D3(BJ)": 3.24, "r²SCAN-D4": 3.15, "B2GP-PLYP-D3(BJ)": 3.28, "CCSD(T)": 3.26}, {"member": "e⁻ + GaMe2(vinyl) → GaMe(vinyl) + CH3⁻ (X = vinyl, vinyl)", "ωB97M-V": 3.21, "PBE0-D3(BJ)": 3.24, "r²SCAN-D4": 3.14, "B2GP-PLYP-D3(BJ)": 3.26, "CCSD(T)": 3.25}, {"member": "e⁻ + GaMe2Ph → GaMePh + CH3⁻ (X = Ph)", "ωB97M-V": 3.24, "PBE0-D3(BJ)": 3.25, "r²SCAN-D4": 3.16, "B2GP-PLYP-D3(BJ)": 3.28, "CCSD(T)": 3.26}, {"member": "e⁻ + GaMe2(SiH3) → GaMe(SiH3) + CH3⁻ (X = SiH3, silyl)", "ωB97M-V": 3.08, "PBE0-D3(BJ)": 3.11, "r²SCAN-D4": 3.02, "B2GP-PLYP-D3(BJ)": 3.13, "CCSD(T)": 3.11}, {"member": "e⁻ + GaMe2(SiMe3) → GaMe(SiMe3) + CH3⁻ (X = SiMe3, trimethylsilyl)", "ωB97M-V": 3.07, "PBE0-D3(BJ)": 3.08, "r²SCAN-D4": 2.99, "B2GP-PLYP-D3(BJ)": 3.1, "CCSD(T)": 3.09}, {"member": "e⁻ + GaMe2(SiCl3) → GaMe(SiCl3) + CH3⁻ (X = SiCl3, trichlorosilyl)", "ωB97M-V": 3.12, "PBE0-D3(BJ)": 3.14, "r²SCAN-D4": 3.05, "B2GP-PLYP-D3(BJ)": 3.16, "CCSD(T)": 3.15}, {"member": "e⁻ + GaMe2(GeH3) → GaMe(GeH3) + CH3⁻ (X = GeH3, germyl)", "ωB97M-V": 3.09, "PBE0-D3(BJ)": 3.11, "r²SCAN-D4": 3.03, "B2GP-PLYP-D3(BJ)": 3.14, "CCSD(T)": 3.12}, {"member": "e⁻ + GaMe2F → GaMeF + CH3⁻ (X = F)", "ωB97M-V": 3.15, "PBE0-D3(BJ)": 3.18, "r²SCAN-D4": 3.08, "B2GP-PLYP-D3(BJ)": 3.21, "CCSD(T)": 3.19}, {"member": "e⁻ + GaMe2Cl → GaMeCl + CH3⁻ (X = Cl)", "ωB97M-V": 3.15, "PBE0-D3(BJ)": 3.17, "r²SCAN-D4": 3.07, "B2GP-PLYP-D3(BJ)": 3.2, "CCSD(T)": 3.18}, {"member": "e⁻ + GaMe2Br → GaMeBr + CH3⁻ (X = Br)", "ωB97M-V": 3.12, "PBE0-D3(BJ)": 3.14, "r²SCAN-D4": 3.04, "B2GP-PLYP-D3(BJ)": 3.17, "CCSD(T)": 3.15}, {"member": "e⁻ + GaMe2I → GaMeI + CH3⁻ (X = I)", "ωB97M-V": 3.08, "PBE0-D3(BJ)": 3.1, "r²SCAN-D4": 3.0, "B2GP-PLYP-D3(BJ)": 3.12, "CCSD(T)": 3.11}, {"member": "e⁻ + GaMe2(NCO) → GaMe(NCO) + CH3⁻ (X = NCO, isocyanato)", "ωB97M-V": 3.17, "PBE0-D3(BJ)": 3.19, "r²SCAN-D4": 3.08, "B2GP-PLYP-D3(BJ)": 3.23, "CCSD(T)": 3.21}, {"member": "e⁻ + GaMe2(NH2) → GaMe(NH2) + CH3⁻ (X = NH2, amido)", "ωB97M-V": 3.24, "PBE0-D3(BJ)": 3.25, "r²SCAN-D4": 3.15, "B2GP-PLYP-D3(BJ)": 3.28, "CCSD(T)": 3.26}, {"member": "e⁻ + GaMe2(NHMe) → GaMe(NHMe) + CH3⁻ (X = NHMe, methylamido)", "ωB97M-V": 3.23, "PBE0-D3(BJ)": 3.25, "r²SCAN-D4": 3.15, "B2GP-PLYP-D3(BJ)": 3.27, "CCSD(T)": 3.25}, {"member": "e⁻ + GaMe2(NHtBu) → GaMe(NHtBu) + CH3⁻ (X = NHtBu, tert-butylamido)", "ωB97M-V": 3.21, "PBE0-D3(BJ)": 3.21, "r²SCAN-D4": 3.11, "B2GP-PLYP-D3(BJ)": 3.24}, {"member": "e⁻ + GaMe2(NMe2) → GaMe(NMe2) + CH3⁻ (X = NMe2, dimethylamido)", "ωB97M-V": 3.25, "PBE0-D3(BJ)": 3.25, "r²SCAN-D4": 3.15, "B2GP-PLYP-D3(BJ)": 3.27, "CCSD(T)": 3.26}, {"member": "e⁻ + GaMe2(NEtMe) → GaMe(NEtMe) + CH3⁻ (X = NEtMe, ethylmethylamido)", "ωB97M-V": 3.25, "PBE0-D3(BJ)": 3.25, "r²SCAN-D4": 3.14, "B2GP-PLYP-D3(BJ)": 3.28, "CCSD(T)": 3.27}, {"member": "e⁻ + GaMe2(NEt2) → GaMe(NEt2) + CH3⁻ (X = NEt2, diethylamido)", "ωB97M-V": 3.25, "PBE0-D3(BJ)": 3.25, "r²SCAN-D4": 3.14, "B2GP-PLYP-D3(BJ)": 3.28}, {"member": "e⁻ + GaMe2(NiPr2) → GaMe(NiPr2) + CH3⁻ (X = NiPr2, diisopropylamido)", "ωB97M-V": 3.25, "PBE0-D3(BJ)": 3.24, "r²SCAN-D4": 3.14, "B2GP-PLYP-D3(BJ)": 3.27}, {"member": "e⁻ + GaMe2(NC4H8) → GaMe(NC4H8) + CH3⁻ (X = NC4H8, pyrrolidino)", "ωB97M-V": 3.25, "PBE0-D3(BJ)": 3.26, "r²SCAN-D4": 3.15, "B2GP-PLYP-D3(BJ)": 3.28, "CCSD(T)": 3.26}, {"member": "e⁻ + GaMe2(NSi2H6) → GaMe(NSi2H6) + CH3⁻ (X = NSi2H6, disilylamido)", "ωB97M-V": 3.22, "PBE0-D3(BJ)": 3.23, "r²SCAN-D4": 3.12, "B2GP-PLYP-D3(BJ)": 3.25, "CCSD(T)": 3.23}, {"member": "e⁻ + GaMe2(hmds) → GaMe(hmds) + CH3⁻ (X = hmds, bis(trimethylsilyl)amido)", "ωB97M-V": 3.18, "PBE0-D3(BJ)": 3.2, "r²SCAN-D4": 3.08, "B2GP-PLYP-D3(BJ)": 3.23}, {"member": "e⁻ + GaMe2(OH) → GaMe(OH) + CH3⁻ (X = OH, hydroxo)", "ωB97M-V": 3.13, "PBE0-D3(BJ)": 3.15, "r²SCAN-D4": 3.04, "B2GP-PLYP-D3(BJ)": 3.18, "CCSD(T)": 3.16}, {"member": "e⁻ + GaMe2(OMe) → GaMe(OMe) + CH3⁻ (X = OMe, methoxo)", "ωB97M-V": 3.14, "PBE0-D3(BJ)": 3.15, "r²SCAN-D4": 3.05, "B2GP-PLYP-D3(BJ)": 3.17, "CCSD(T)": 3.18}, {"member": "e⁻ + GaMe2(OEt) → GaMe(OEt) + CH3⁻ (X = OEt, ethoxo)", "ωB97M-V": 3.15, "PBE0-D3(BJ)": 3.16, "r²SCAN-D4": 3.05, "B2GP-PLYP-D3(BJ)": 3.19, "CCSD(T)": 3.18}, {"member": "e⁻ + GaMe2(OiPr) → GaMe(OiPr) + CH3⁻ (X = OiPr, isopropoxo)", "ωB97M-V": 3.16, "PBE0-D3(BJ)": 3.16, "r²SCAN-D4": 3.05, "B2GP-PLYP-D3(BJ)": 3.19, "CCSD(T)": 3.2}, {"member": "e⁻ + GaMe2(OtBu) → GaMe(OtBu) + CH3⁻ (X = OtBu, tert-butoxo)", "ωB97M-V": 3.11, "PBE0-D3(BJ)": 3.11, "r²SCAN-D4": 3.0, "B2GP-PLYP-D3(BJ)": 3.14}, {"member": "e⁻ + GaMe2(OCH2CF3) → GaMe(OCH2CF3) + CH3⁻ (X = OCH2CF3, 2,2,2-trifluoroethoxo)", "ωB97M-V": 3.19, "PBE0-D3(BJ)": 3.19, "r²SCAN-D4": 3.09, "B2GP-PLYP-D3(BJ)": 3.23}, {"member": "e⁻ + GaMe2(OPh) → GaMe(OPh) + CH3⁻ (X = OPh, phenoxo)", "ωB97M-V": 3.19, "PBE0-D3(BJ)": 3.19, "r²SCAN-D4": 3.09, "B2GP-PLYP-D3(BJ)": 3.22}, {"member": "e⁻ + GaMe2(OSiH3) → GaMe(OSiH3) + CH3⁻ (X = OSiH3, siloxo)", "ωB97M-V": 3.14, "PBE0-D3(BJ)": 3.16, "r²SCAN-D4": 3.06, "B2GP-PLYP-D3(BJ)": 3.18, "CCSD(T)": 3.18}, {"member": "e⁻ + GaMe2(OSiMe3) → GaMe(OSiMe3) + CH3⁻ (X = OSiMe3, trimethylsiloxo)", "ωB97M-V": 3.14, "PBE0-D3(BJ)": 3.15, "r²SCAN-D4": 3.04, "B2GP-PLYP-D3(BJ)": 3.18}, {"member": "e⁻ + GaMe2(SH) → GaMe(SH) + CH3⁻ (X = SH, sulfanyl)", "ωB97M-V": 3.14, "PBE0-D3(BJ)": 3.16, "r²SCAN-D4": 3.06, "B2GP-PLYP-D3(BJ)": 3.19, "CCSD(T)": 3.17}, {"member": "e⁻ + GaMe2(SMe) → GaMe(SMe) + CH3⁻ (X = SMe, methanethiolato)", "ωB97M-V": 3.14, "PBE0-D3(BJ)": 3.15, "r²SCAN-D4": 3.05, "B2GP-PLYP-D3(BJ)": 3.17, "CCSD(T)": 3.17}, {"member": "e⁻ + GaMe2(StBu) → GaMe(StBu) + CH3⁻ (X = StBu, tert-butanethiolato)", "ωB97M-V": 3.11, "PBE0-D3(BJ)": 3.1, "r²SCAN-D4": 3.0, "B2GP-PLYP-D3(BJ)": 3.13}, {"member": "e⁻ + GaMe2(O2CH) → GaMe(O2CH) + CH3⁻ (X = O2CH, formato)", "ωB97M-V": 3.29, "PBE0-D3(BJ)": 3.31, "r²SCAN-D4": 3.21, "B2GP-PLYP-D3(BJ)": 3.35, "CCSD(T)": 3.33}, {"member": "e⁻ + GaMe2(OAc) → GaMe(OAc) + CH3⁻ (X = OAc, acetato)", "ωB97M-V": 3.29, "PBE0-D3(BJ)": 3.31, "r²SCAN-D4": 3.2, "B2GP-PLYP-D3(BJ)": 3.34, "CCSD(T)": 3.33}, {"member": "e⁻ + GaMe2(acac) → GaMe(acac) + CH3⁻ (X = acac, acetylacetonato)", "ωB97M-V": 3.33, "PBE0-D3(BJ)": 3.34, "r²SCAN-D4": 3.23, "B2GP-PLYP-D3(BJ)": 3.39}, {"member": "e⁻ + GaMe2(hfac) → GaMe(hfac) + CH3⁻ (X = hfac, hexafluoroacetylacetonato)", "ωB97M-V": 2.95, "PBE0-D3(BJ)": 2.93, "r²SCAN-D4": 2.89, "B2GP-PLYP-D3(BJ)": 3.05}, {"member": "e⁻ + GaMe2(Me-amd) → GaMe(Me-amd) + CH3⁻ (X = Me-amd, N,N'-dimethylacetamidinato)", "ωB97M-V": 3.28, "PBE0-D3(BJ)": 3.28, "r²SCAN-D4": 3.17, "B2GP-PLYP-D3(BJ)": 3.33}, {"member": "e⁻ + GaMe2(iPr-amd) → GaMe(iPr-amd) + CH3⁻ (X = iPr-amd, N,N'-diisopropylacetamidinato)", "ωB97M-V": 3.31, "PBE0-D3(BJ)": 3.32, "r²SCAN-D4": 3.19, "B2GP-PLYP-D3(BJ)": 3.35}, {"member": "e⁻ + GaMe2(dmae) → GaMe(dmae) + CH3⁻ (X = dmae, 2-dimethylaminoethoxo)", "ωB97M-V": 3.27, "PBE0-D3(BJ)": 3.26, "r²SCAN-D4": 3.15, "B2GP-PLYP-D3(BJ)": 3.32}, {"member": "e⁻ + GaMe2(dmp) → GaMe(dmp) + CH3⁻ (X = dmp, 3-dimethylaminopropyl)", "ωB97M-V": 3.3, "PBE0-D3(BJ)": 3.28, "r²SCAN-D4": 3.17, "B2GP-PLYP-D3(BJ)": 3.34}], "agreement": {"margin": 0.05, "all methods": {"on_each_member's_sign": {"agree": 58, "disagree": 0}, "on_each_pair's_order": {"agree": 793, "disagree": 0, "too_close_to_tell": 860}}, "PBE0-D3(BJ) against ωB97M-V": {"on_each_member's_sign": {"agree": 58, "disagree": 0}, "on_each_pair's_order": {"agree": 881, "disagree": 0, "too_close_to_tell": 772}, "mean_difference": 0.0129, "mean_absolute_difference_as_percent_of_the_mean_size": 0.5, "mean_absolute_difference_in_changes_between_members_as_percent_of_their_mean_size": 21.0}, "r²SCAN-D4 against ωB97M-V": {"on_each_member's_sign": {"agree": 58, "disagree": 0}, "on_each_pair's_order": {"agree": 843, "disagree": 0, "too_close_to_tell": 810}, "mean_difference": -0.0859, "mean_absolute_difference_as_percent_of_the_mean_size": 2.7, "mean_absolute_difference_in_changes_between_members_as_percent_of_their_mean_size": 26.4}, "B2GP-PLYP-D3(BJ) against ωB97M-V": {"on_each_member's_sign": {"agree": 58, "disagree": 0}, "on_each_pair's_order": {"agree": 888, "disagree": 0, "too_close_to_tell": 765}, "mean_difference": 0.0459, "mean_absolute_difference_as_percent_of_the_mean_size": 1.4, "mean_absolute_difference_in_changes_between_members_as_percent_of_their_mean_size": 21.9}, "CCSD(T) against ωB97M-V": {"on_each_member's_sign": {"agree": 37, "disagree": 0}, "on_each_pair's_order": {"agree": 329, "disagree": 0, "too_close_to_tell": 337}, "mean_difference": 0.0286, "mean_absolute_difference_as_percent_of_the_mean_size": 0.9, "mean_absolute_difference_in_changes_between_members_as_percent_of_their_mean_size": 15.4}}}, {"quantity": "the threshold at 0 K of dissociative ionisation, in eV", "methods_and_checks": ["A threshold is the least energy that an electron has to bring for the parts at rest, with no barrier or resonance calculated, and a negative one means that the step gives out energy. Single points in PySCF, in a triple-zeta basis with diffuse functions (quadruple zeta for CCSD(T)), on ωB97X-D3(BJ) structures, with a shared spin–orbit shift and, unless the value is vertical, zero-point energy. A member may never have been made. Each ion has the lowest form that any start reached. Other isomers weren't searched for, and may lie lower. The check that follows covers only the members that are marked as within it. On 16 measured thresholds of dissociative ionisation (of halomethanes, three hydrides and three carbonyls), ωB97M-V is off by a mean of 0.25 eV (2.1%), which passes the limit of 3% that was set beforehand, as do its trends."], "members": [{"member": "e⁻ + GaCpMe2 → GaCpMe⁺ + CH3 + 2 e⁻ (X = Cp)", "ωB97M-V": 8.44, "PBE0-D3(BJ)": 8.4, "r²SCAN-D4": 8.37, "B2GP-PLYP-D3(BJ)": 8.44, "CCSD(T)": 8.51}, {"member": "e⁻ + Ga(MeCp)Me2 → Ga(MeCp)Me⁺ + CH3 + 2 e⁻ (X = MeCp, methylcyclopentadienyl)", "ωB97M-V": 8.33, "PBE0-D3(BJ)": 8.28, "r²SCAN-D4": 8.25, "B2GP-PLYP-D3(BJ)": 8.33}, {"member": "e⁻ + Ga(EtCp)Me2 → Ga(EtCp)Me⁺ + CH3 + 2 e⁻ (X = EtCp, ethylcyclopentadienyl)", "ωB97M-V": 8.3, "PBE0-D3(BJ)": 8.25, "r²SCAN-D4": 8.21, "B2GP-PLYP-D3(BJ)": 8.29}, {"member": "e⁻ + Ga(C5Me5)Me2 → Ga(C5Me5)Me⁺ + CH3 + 2 e⁻ (X = C5Me5, pentamethylcyclopentadienyl)", "ωB97M-V": 7.86, "PBE0-D3(BJ)": 7.76, "r²SCAN-D4": 7.74, "B2GP-PLYP-D3(BJ)": 7.83}, {"member": "e⁻ + Ga(allyl)Me2 → Ga(allyl)Me⁺ + CH3 + 2 e⁻ (X = allyl, allyl)", "ωB97M-V": 9.08, "PBE0-D3(BJ)": 9.0, "r²SCAN-D4": 8.95, "B2GP-PLYP-D3(BJ)": 9.02, "CCSD(T)": 9.16}, {"member": "e⁻ + GaHMe2 → GaHMe⁺ + CH3 + 2 e⁻ (X = H)", "ωB97M-V": 9.62, "PBE0-D3(BJ)": 9.57, "r²SCAN-D4": 9.52, "B2GP-PLYP-D3(BJ)": 9.56, "CCSD(T)": 9.69}, {"member": "e⁻ + GaMe3 → GaMe2⁺ + CH3 + 2 e⁻ (X = Me)", "ωB97M-V": 9.12, "PBE0-D3(BJ)": 9.04, "r²SCAN-D4": 8.98, "B2GP-PLYP-D3(BJ)": 9.05, "CCSD(T)": 9.22}, {"member": "e⁻ + GaMe2Et → GaMeEt⁺ + CH3 + 2 e⁻ (X = Et)", "ωB97M-V": 9.04, "PBE0-D3(BJ)": 8.94, "r²SCAN-D4": 8.89, "B2GP-PLYP-D3(BJ)": 8.95, "CCSD(T)": 9.14}, {"member": "e⁻ + GaMe2(nPr) → GaMe(nPr)⁺ + CH3 + 2 e⁻ (X = nPr, propyl)", "ωB97M-V": 8.96, "PBE0-D3(BJ)": 8.85, "r²SCAN-D4": 8.79, "B2GP-PLYP-D3(BJ)": 8.88, "CCSD(T)": 9.05}, {"member": "e⁻ + GaMe2(iPr) → GaMe(iPr)⁺ + CH3 + 2 e⁻ (X = iPr, isopropyl)", "ωB97M-V": 8.97, "PBE0-D3(BJ)": 8.85, "r²SCAN-D4": 8.8, "B2GP-PLYP-D3(BJ)": 8.88, "CCSD(T)": 9.06}, {"member": "e⁻ + GaMe2(nBu) → GaMe(nBu)⁺ + CH3 + 2 e⁻ (X = nBu, butyl)", "ωB97M-V": 8.78, "PBE0-D3(BJ)": 8.66, "r²SCAN-D4": 8.59, "B2GP-PLYP-D3(BJ)": 8.71, "CCSD(T)": 8.87}, {"member": "e⁻ + GaMe2(iBu) → GaMe(iBu)⁺ + CH3 + 2 e⁻ (X = iBu, isobutyl)", "ωB97M-V": 8.85, "PBE0-D3(BJ)": 8.74, "r²SCAN-D4": 8.68, "B2GP-PLYP-D3(BJ)": 8.77, "CCSD(T)": 8.95}, {"member": "e⁻ + GaMe2(tBu) → GaMe(tBu)⁺ + CH3 + 2 e⁻ (X = tBu, tert-butyl)", "ωB97M-V": 8.92, "PBE0-D3(BJ)": 8.79, "r²SCAN-D4": 8.73, "B2GP-PLYP-D3(BJ)": 8.82, "CCSD(T)": 9.0}, {"member": "e⁻ + GaMe2(CH2tBu) → GaMe(CH2tBu)⁺ + CH3 + 2 e⁻ (X = CH2tBu, neopentyl)", "ωB97M-V": 8.81, "PBE0-D3(BJ)": 8.69, "r²SCAN-D4": 8.62, "B2GP-PLYP-D3(BJ)": 8.72}, {"member": "e⁻ + GaMe2(CH2SiMe3) → GaMe(CH2SiMe3)⁺ + CH3 + 2 e⁻ (X = CH2SiMe3, trimethylsilylmethyl)", "ωB97M-V": 8.83, "PBE0-D3(BJ)": 8.73, "r²SCAN-D4": 8.66, "B2GP-PLYP-D3(BJ)": 8.76}, {"member": "e⁻ + GaMe2(CH2Ph) → GaMe(CH2Ph)⁺ + CH3 + 2 e⁻ (X = CH2Ph, benzyl)", "ωB97M-V": 8.97, "PBE0-D3(BJ)": 8.86, "r²SCAN-D4": 8.79, "B2GP-PLYP-D3(BJ)": 8.88}, {"member": "e⁻ + GaMe2(CF3) → GaMe(CF3)⁺ + CH3 + 2 e⁻ (X = CF3, trifluoromethyl)", "ωB97M-V": 10.27, "PBE0-D3(BJ)": 10.13, "r²SCAN-D4": 10.06, "B2GP-PLYP-D3(BJ)": 10.21, "CCSD(T)": 10.37}, {"member": "e⁻ + GaMe2(vinyl) → GaMe(vinyl)⁺ + CH3 + 2 e⁻ (X = vinyl, vinyl)", "ωB97M-V": 9.21, "PBE0-D3(BJ)": 9.12, "r²SCAN-D4": 9.06, "B2GP-PLYP-D3(BJ)": 9.13, "CCSD(T)": 9.32}, {"member": "e⁻ + GaMe2Ph → GaMePh⁺ + CH3 + 2 e⁻ (X = Ph)", "ωB97M-V": 9.1, "PBE0-D3(BJ)": 8.97, "r²SCAN-D4": 8.91, "B2GP-PLYP-D3(BJ)": 9.0, "CCSD(T)": 9.19}, {"member": "e⁻ + GaMe2(SiMe3) → GaMe(SiMe3)⁺ + CH3 + 2 e⁻ (X = SiMe3, trimethylsilyl)", "ωB97M-V": 8.53, "PBE0-D3(BJ)": 8.45, "r²SCAN-D4": 8.41, "B2GP-PLYP-D3(BJ)": 8.47, "CCSD(T)": 8.65}, {"member": "e⁻ + GaMe2(SiCl3) → GaMe(SiCl3)⁺ + CH3 + 2 e⁻ (X = SiCl3, trichlorosilyl)", "ωB97M-V": 9.6, "PBE0-D3(BJ)": 9.53, "r²SCAN-D4": 9.45, "B2GP-PLYP-D3(BJ)": 9.51, "CCSD(T)": 9.67}, {"member": "e⁻ + GaMe2(GeH3) → GaMe(GeH3)⁺ + CH3 + 2 e⁻ (X = GeH3, germyl)", "ωB97M-V": 9.15, "PBE0-D3(BJ)": 9.09, "r²SCAN-D4": 9.06, "B2GP-PLYP-D3(BJ)": 9.08, "CCSD(T)": 9.23}, {"member": "e⁻ + GaMe2F → GaMeF⁺ + CH3 + 2 e⁻ (X = F)", "ωB97M-V": 10.47, "PBE0-D3(BJ)": 10.41, "r²SCAN-D4": 10.34, "B2GP-PLYP-D3(BJ)": 10.42, "CCSD(T)": 10.55}, {"member": "e⁻ + GaMe2Cl → GaMeCl⁺ + CH3 + 2 e⁻ (X = Cl)", "ωB97M-V": 10.16, "PBE0-D3(BJ)": 10.09, "r²SCAN-D4": 10.03, "B2GP-PLYP-D3(BJ)": 10.09, "CCSD(T)": 10.23}, {"member": "e⁻ + GaMe2Br → GaMeBr⁺ + CH3 + 2 e⁻ (X = Br)", "ωB97M-V": 10.02, "PBE0-D3(BJ)": 9.94, "r²SCAN-D4": 9.88, "B2GP-PLYP-D3(BJ)": 9.94, "CCSD(T)": 10.08}, {"member": "e⁻ + GaMe2I → GaMeI⁺ + CH3 + 2 e⁻ (X = I)", "ωB97M-V": 9.84, "PBE0-D3(BJ)": 9.75, "r²SCAN-D4": 9.67, "B2GP-PLYP-D3(BJ)": 9.72, "CCSD(T)": 9.85}, {"member": "e⁻ + GaMe2(NCO) → GaMe(NCO)⁺ + CH3 + 2 e⁻ (X = NCO, isocyanato)", "ωB97M-V": 10.12, "PBE0-D3(BJ)": 10.05, "r²SCAN-D4": 9.99, "B2GP-PLYP-D3(BJ)": 10.06, "CCSD(T)": 10.22}, {"member": "e⁻ + GaMe2(NH2) → GaMe(NH2)⁺ + CH3 + 2 e⁻ (X = NH2, amido)", "ωB97M-V": 9.52, "PBE0-D3(BJ)": 9.45, "r²SCAN-D4": 9.4, "B2GP-PLYP-D3(BJ)": 9.47, "CCSD(T)": 9.62}, {"member": "e⁻ + GaMe2(NHMe) → GaMe(NHMe)⁺ + CH3 + 2 e⁻ (X = NHMe, methylamido)", "ωB97M-V": 9.43, "PBE0-D3(BJ)": 9.34, "r²SCAN-D4": 9.29, "B2GP-PLYP-D3(BJ)": 9.34, "CCSD(T)": 9.51}, {"member": "e⁻ + GaMe2(NHtBu) → GaMe(NHtBu)⁺ + CH3 + 2 e⁻ (X = NHtBu, tert-butylamido)", "ωB97M-V": 9.08, "PBE0-D3(BJ)": 8.96, "r²SCAN-D4": 8.89, "B2GP-PLYP-D3(BJ)": 8.99}, {"member": "e⁻ + GaMe2(NMe2) → GaMe(NMe2)⁺ + CH3 + 2 e⁻ (X = NMe2, dimethylamido)", "ωB97M-V": 9.38, "PBE0-D3(BJ)": 9.28, "r²SCAN-D4": 9.22, "B2GP-PLYP-D3(BJ)": 9.27, "CCSD(T)": 9.44}, {"member": "e⁻ + GaMe2(NEt2) → GaMe(NEt2)⁺ + CH3 + 2 e⁻ (X = NEt2, diethylamido)", "ωB97M-V": 8.94, "PBE0-D3(BJ)": 8.82, "r²SCAN-D4": 8.72, "B2GP-PLYP-D3(BJ)": 8.86}, {"member": "e⁻ + GaMe2(NiPr2) → GaMe(NiPr2)⁺ + CH3 + 2 e⁻ (X = NiPr2, diisopropylamido)", "ωB97M-V": 8.73, "PBE0-D3(BJ)": 8.6, "r²SCAN-D4": 8.48, "B2GP-PLYP-D3(BJ)": 8.64}, {"member": "e⁻ + GaMe2(NC4H8) → GaMe(NC4H8)⁺ + CH3 + 2 e⁻ (X = NC4H8, pyrrolidino)", "ωB97M-V": 9.24, "PBE0-D3(BJ)": 9.13, "r²SCAN-D4": 9.06, "B2GP-PLYP-D3(BJ)": 9.12, "CCSD(T)": 9.31}, {"member": "e⁻ + GaMe2(NSi2H6) → GaMe(NSi2H6)⁺ + CH3 + 2 e⁻ (X = NSi2H6, disilylamido)", "ωB97M-V": 9.49, "PBE0-D3(BJ)": 9.4, "r²SCAN-D4": 9.33, "B2GP-PLYP-D3(BJ)": 9.38, "CCSD(T)": 9.54}, {"member": "e⁻ + GaMe2(hmds) → GaMe(hmds)⁺ + CH3 + 2 e⁻ (X = hmds, bis(trimethylsilyl)amido)", "ωB97M-V": 8.69, "PBE0-D3(BJ)": 8.56, "r²SCAN-D4": 8.45, "B2GP-PLYP-D3(BJ)": 8.62}, {"member": "e⁻ + GaMe2(OH) → GaMe(OH)⁺ + CH3 + 2 e⁻ (X = OH, hydroxo)", "ωB97M-V": 9.87, "PBE0-D3(BJ)": 9.8, "r²SCAN-D4": 9.74, "B2GP-PLYP-D3(BJ)": 9.81, "CCSD(T)": 9.96}, {"member": "e⁻ + GaMe2(OMe) → GaMe(OMe)⁺ + CH3 + 2 e⁻ (X = OMe, methoxo)", "ωB97M-V": 9.75, "PBE0-D3(BJ)": 9.67, "r²SCAN-D4": 9.61, "B2GP-PLYP-D3(BJ)": 9.63, "CCSD(T)": 9.81}, {"member": "e⁻ + GaMe2(OEt) → GaMe(OEt)⁺ + CH3 + 2 e⁻ (X = OEt, ethoxo)", "ωB97M-V": 9.6, "PBE0-D3(BJ)": 9.51, "r²SCAN-D4": 9.42, "B2GP-PLYP-D3(BJ)": 9.51, "CCSD(T)": 9.68}, {"member": "e⁻ + GaMe2(OiPr) → GaMe(OiPr)⁺ + CH3 + 2 e⁻ (X = OiPr, isopropoxo)", "ωB97M-V": 9.53, "PBE0-D3(BJ)": 9.42, "r²SCAN-D4": 9.33, "B2GP-PLYP-D3(BJ)": 9.43, "CCSD(T)": 9.6}, {"member": "e⁻ + GaMe2(OtBu) → GaMe(OtBu)⁺ + CH3 + 2 e⁻ (X = OtBu, tert-butoxo)", "ωB97M-V": 9.42, "PBE0-D3(BJ)": 9.31, "r²SCAN-D4": 9.21, "B2GP-PLYP-D3(BJ)": 9.32}, {"member": "e⁻ + GaMe2(OCH2CF3) → GaMe(OCH2CF3)⁺ + CH3 + 2 e⁻ (X = OCH2CF3, 2,2,2-trifluoroethoxo)", "ωB97M-V": 9.73, "PBE0-D3(BJ)": 9.68, "r²SCAN-D4": 9.54, "B2GP-PLYP-D3(BJ)": 9.68}, {"member": "e⁻ + GaMe2(OSiH3) → GaMe(OSiH3)⁺ + CH3 + 2 e⁻ (X = OSiH3, siloxo)", "ωB97M-V": 9.81, "PBE0-D3(BJ)": 9.75, "r²SCAN-D4": 9.7, "B2GP-PLYP-D3(BJ)": 9.71, "CCSD(T)": 9.88}, {"member": "e⁻ + GaMe2(OSiMe3) → GaMe(OSiMe3)⁺ + CH3 + 2 e⁻ (X = OSiMe3, trimethylsiloxo)", "ωB97M-V": 9.48, "PBE0-D3(BJ)": 9.37, "r²SCAN-D4": 9.31, "B2GP-PLYP-D3(BJ)": 9.38}, {"member": "e⁻ + GaMe2(SH) → GaMe(SH)⁺ + CH3 + 2 e⁻ (X = SH, sulfanyl)", "ωB97M-V": 9.78, "PBE0-D3(BJ)": 9.71, "r²SCAN-D4": 9.65, "B2GP-PLYP-D3(BJ)": 9.71, "CCSD(T)": 9.85}, {"member": "e⁻ + GaMe2(SMe) → GaMe(SMe)⁺ + CH3 + 2 e⁻ (X = SMe, methanethiolato)", "ωB97M-V": 9.56, "PBE0-D3(BJ)": 9.47, "r²SCAN-D4": 9.4, "B2GP-PLYP-D3(BJ)": 9.47, "CCSD(T)": 9.64}, {"member": "e⁻ + GaMe2(StBu) → GaMe(StBu)⁺ + CH3 + 2 e⁻ (X = StBu, tert-butanethiolato)", "ωB97M-V": 9.21, "PBE0-D3(BJ)": 9.1, "r²SCAN-D4": 9.01, "B2GP-PLYP-D3(BJ)": 9.13}, {"member": "e⁻ + GaMe2(O2CH) → GaMe(O2CH)⁺ + CH3 + 2 e⁻ (X = O2CH, formato)", "ωB97M-V": 10.0, "PBE0-D3(BJ)": 9.93, "r²SCAN-D4": 9.88, "B2GP-PLYP-D3(BJ)": 9.95, "CCSD(T)": 10.06}, {"member": "e⁻ + GaMe2(OAc) → GaMe(OAc)⁺ + CH3 + 2 e⁻ (X = OAc, acetato)", "ωB97M-V": 9.66, "PBE0-D3(BJ)": 9.57, "r²SCAN-D4": 9.51, "B2GP-PLYP-D3(BJ)": 9.6, "CCSD(T)": 9.73}, {"member": "e⁻ + GaMe2(hfac) → GaMe(hfac)⁺ + CH3 + 2 e⁻ (X = hfac, hexafluoroacetylacetonato)", "ωB97M-V": 9.69, "PBE0-D3(BJ)": 9.6, "r²SCAN-D4": 9.54, "B2GP-PLYP-D3(BJ)": 9.63}, {"member": "e⁻ + GaMe2(Me-amd) → GaMe(Me-amd)⁺ + CH3 + 2 e⁻ (X = Me-amd, N,N'-dimethylacetamidinato)", "ωB97M-V": 8.42, "PBE0-D3(BJ)": 8.34, "r²SCAN-D4": 8.29, "B2GP-PLYP-D3(BJ)": 8.35}, {"member": "e⁻ + GaMe2(iPr-amd) → GaMe(iPr-amd)⁺ + CH3 + 2 e⁻ (X = iPr-amd, N,N'-diisopropylacetamidinato)", "ωB97M-V": 8.32, "PBE0-D3(BJ)": 8.22, "r²SCAN-D4": 8.18, "B2GP-PLYP-D3(BJ)": 8.24}, {"member": "e⁻ + GaMe2(dmae) → GaMe(dmae)⁺ + CH3 + 2 e⁻ (X = dmae, 2-dimethylaminoethoxo)", "ωB97M-V": 8.42, "PBE0-D3(BJ)": 8.3, "r²SCAN-D4": 8.22, "B2GP-PLYP-D3(BJ)": 8.31}, {"member": "e⁻ + GaMe2(dmp) → GaMe(dmp)⁺ + CH3 + 2 e⁻ (X = dmp, 3-dimethylaminopropyl)", "ωB97M-V": 8.02, "PBE0-D3(BJ)": 7.9, "r²SCAN-D4": 7.83, "B2GP-PLYP-D3(BJ)": 7.93}], "agreement": {"margin": 0.05, "all methods": {"on_each_member's_sign": {"agree": 54, "disagree": 0}, "on_each_pair's_order": {"agree": 1336, "disagree": 0, "too_close_to_tell": 95}}, "PBE0-D3(BJ) against ωB97M-V": {"on_each_member's_sign": {"agree": 54, "disagree": 0}, "on_each_pair's_order": {"agree": 1354, "disagree": 0, "too_close_to_tell": 77}, "mean_difference": -0.0924, "mean_absolute_difference_as_percent_of_the_mean_size": 1.0, "mean_absolute_difference_in_changes_between_members_as_percent_of_their_mean_size": 4.2}, "r²SCAN-D4 against ωB97M-V": {"on_each_member's_sign": {"agree": 54, "disagree": 0}, "on_each_pair's_order": {"agree": 1344, "disagree": 0, "too_close_to_tell": 87}, "mean_difference": -0.157, "mean_absolute_difference_as_percent_of_the_mean_size": 1.7, "mean_absolute_difference_in_changes_between_members_as_percent_of_their_mean_size": 6.5}, "B2GP-PLYP-D3(BJ) against ωB97M-V": {"on_each_member's_sign": {"agree": 54, "disagree": 0}, "on_each_pair's_order": {"agree": 1350, "disagree": 0, "too_close_to_tell": 81}, "mean_difference": -0.0763, "mean_absolute_difference_as_percent_of_the_mean_size": 0.8, "mean_absolute_difference_in_changes_between_members_as_percent_of_their_mean_size": 4.3}, "CCSD(T) against ωB97M-V": {"on_each_member's_sign": {"agree": 35, "disagree": 0}, "on_each_pair's_order": {"agree": 559, "disagree": 0, "too_close_to_tell": 36}, "mean_difference": 0.0791, "mean_absolute_difference_as_percent_of_the_mean_size": 0.8, "mean_absolute_difference_in_changes_between_members_as_percent_of_their_mean_size": 3.8}}}, {"quantity": "the threshold at 0 K of dissociative attachment, with the electron on what remains, in eV", "methods_and_checks": ["A threshold is the least energy that an electron has to bring for the parts at rest, with no barrier or resonance calculated, and a negative one means that the step gives out energy. Single points in PySCF, in a triple-zeta basis with diffuse functions (quadruple zeta for CCSD(T)), on ωB97X-D3(BJ) structures, with a shared spin–orbit shift and, unless the value is vertical, zero-point energy. A member may never have been made. Each ion has the lowest form that any start reached. Other isomers weren't searched for, and may lie lower. Thresholds of attachment aren't checked against measurements."], "members": [{"member": "e⁻ + GaCpMe2 → GaCpMe⁻ (rearranged) + CH3 (X = Cp)", "note": "GaCpMe⁻ has 3 stretched or broken Ga–C bonds (3.01, 3.09, 3.33 Å). So this value isn't comparable with an intact ion's.", "ωB97M-V": 1.44, "PBE0-D3(BJ)": 1.49, "r²SCAN-D4": 1.37, "B2GP-PLYP-D3(BJ)": 1.46, "CCSD(T)": 1.46}, {"member": "e⁻ + Ga(MeCp)Me2 → Ga(MeCp)Me⁻ (rearranged) + CH3 (X = MeCp, methylcyclopentadienyl)", "note": "Ga(MeCp)Me⁻ has 3 stretched or broken Ga–C bonds (3.00, 3.04, 3.30 Å). So this value isn't comparable with an intact ion's.", "ωB97M-V": 1.49, "PBE0-D3(BJ)": 1.54, "r²SCAN-D4": 1.42, "B2GP-PLYP-D3(BJ)": 1.5}, {"member": "e⁻ + Ga(EtCp)Me2 → Ga(EtCp)Me⁻ (rearranged) + CH3 (X = EtCp, ethylcyclopentadienyl)", "note": "Ga(EtCp)Me⁻ has 3 stretched or broken Ga–C bonds (3.01, 3.06, 3.31 Å). So this value isn't comparable with an intact ion's.", "ωB97M-V": 1.46, "PBE0-D3(BJ)": 1.51, "r²SCAN-D4": 1.39, "B2GP-PLYP-D3(BJ)": 1.48}, {"member": "e⁻ + Ga(C5Me5)Me2 → Ga(C5Me5)Me⁻ (rearranged) + CH3 (X = C5Me5, pentamethylcyclopentadienyl)", "note": "Ga(C5Me5)Me⁻ has 3 stretched or broken Ga–C bonds (2.84, 2.93, 3.09 Å). So this value isn't comparable with an intact ion's.", "ωB97M-V": 1.55, "PBE0-D3(BJ)": 1.58, "r²SCAN-D4": 1.46, "B2GP-PLYP-D3(BJ)": 1.56}, {"member": "e⁻ + Ga(allyl)Me2 → Ga(allyl)Me⁻ + CH3 (X = allyl, allyl)", "ωB97M-V": 1.88, "PBE0-D3(BJ)": 1.84, "r²SCAN-D4": 1.67, "B2GP-PLYP-D3(BJ)": 1.86, "CCSD(T)": 1.87}, {"member": "e⁻ + GaHMe2 → GaHMe⁻ + CH3 (X = H)", "ωB97M-V": 2.2, "PBE0-D3(BJ)": 2.18, "r²SCAN-D4": 2.04, "B2GP-PLYP-D3(BJ)": 2.23, "CCSD(T)": 2.19}, {"member": "e⁻ + GaMe3 → GaMe2⁻ + CH3 (X = Me)", "ωB97M-V": 2.25, "PBE0-D3(BJ)": 2.24, "r²SCAN-D4": 2.09, "B2GP-PLYP-D3(BJ)": 2.24, "CCSD(T)": 2.22}, {"member": "e⁻ + GaMe2Et → GaMeEt⁻ + CH3 (X = Et)", "ωB97M-V": 2.2, "PBE0-D3(BJ)": 2.19, "r²SCAN-D4": 2.04, "B2GP-PLYP-D3(BJ)": 2.19, "CCSD(T)": 2.17}, {"member": "e⁻ + GaMe2(nPr) → GaMe(nPr)⁻ + CH3 (X = nPr, propyl)", "ωB97M-V": 2.21, "PBE0-D3(BJ)": 2.19, "r²SCAN-D4": 2.03, "B2GP-PLYP-D3(BJ)": 2.2, "CCSD(T)": 2.16}, {"member": "e⁻ + GaMe2(iPr) → GaMe(iPr)⁻ + CH3 (X = iPr, isopropyl)", "ωB97M-V": 2.15, "PBE0-D3(BJ)": 2.13, "r²SCAN-D4": 1.97, "B2GP-PLYP-D3(BJ)": 2.14, "CCSD(T)": 2.11}, {"member": "e⁻ + GaMe2(nBu) → GaMe(nBu)⁻ + CH3 (X = nBu, butyl)", "ωB97M-V": 2.19, "PBE0-D3(BJ)": 2.17, "r²SCAN-D4": 2.02, "B2GP-PLYP-D3(BJ)": 2.17, "CCSD(T)": 2.14}, {"member": "e⁻ + GaMe2(iBu) → GaMe(iBu)⁻ + CH3 (X = iBu, isobutyl)", "ωB97M-V": 2.16, "PBE0-D3(BJ)": 2.14, "r²SCAN-D4": 1.98, "B2GP-PLYP-D3(BJ)": 2.15, "CCSD(T)": 2.12}, {"member": "e⁻ + GaMe2(tBu) → GaMe(tBu)⁻ + CH3 (X = tBu, tert-butyl)", "ωB97M-V": 2.07, "PBE0-D3(BJ)": 2.06, "r²SCAN-D4": 1.89, "B2GP-PLYP-D3(BJ)": 2.06, "CCSD(T)": 2.02}, {"member": "e⁻ + GaMe2(CH2tBu) → GaMe(CH2tBu)⁻ + CH3 (X = CH2tBu, neopentyl)", "ωB97M-V": 2.13, "PBE0-D3(BJ)": 2.11, "r²SCAN-D4": 1.95, "B2GP-PLYP-D3(BJ)": 2.12}, {"member": "e⁻ + GaMe2(CH2SiMe3) → GaMe(CH2SiMe3)⁻ + CH3 (X = CH2SiMe3, trimethylsilylmethyl)", "ωB97M-V": 2.06, "PBE0-D3(BJ)": 2.06, "r²SCAN-D4": 1.9, "B2GP-PLYP-D3(BJ)": 2.06}, {"member": "e⁻ + GaMe2(CH2Ph) → GaMe(CH2Ph)⁻ + CH3 (X = CH2Ph, benzyl)", "ωB97M-V": 1.84, "PBE0-D3(BJ)": 1.79, "r²SCAN-D4": 1.6, "B2GP-PLYP-D3(BJ)": 1.81}, {"member": "e⁻ + GaMe2(CF3) → GaMe(CF3)⁻ + CH3 (X = CF3, trifluoromethyl)", "ωB97M-V": 1.37, "PBE0-D3(BJ)": 1.42, "r²SCAN-D4": 1.26, "B2GP-PLYP-D3(BJ)": 1.39, "CCSD(T)": 1.36}, {"member": "e⁻ + GaMe2(vinyl) → GaMe(vinyl)⁻ + CH3 (X = vinyl, vinyl)", "ωB97M-V": 2.12, "PBE0-D3(BJ)": 2.12, "r²SCAN-D4": 1.97, "B2GP-PLYP-D3(BJ)": 2.12, "CCSD(T)": 2.1}, {"member": "e⁻ + GaMe2Ph → GaMePh⁻ + CH3 (X = Ph)", "ωB97M-V": 2.01, "PBE0-D3(BJ)": 2.01, "r²SCAN-D4": 1.86, "B2GP-PLYP-D3(BJ)": 2.01, "CCSD(T)": 1.97}, {"member": "e⁻ + GaMe2(SiMe3) → GaMe(SiMe3)⁻ + CH3 (X = SiMe3, trimethylsilyl)", "ωB97M-V": 2.02, "PBE0-D3(BJ)": 2.02, "r²SCAN-D4": 1.88, "B2GP-PLYP-D3(BJ)": 2.02, "CCSD(T)": 1.96}, {"member": "e⁻ + GaMe2(SiCl3) → GaMe(SiCl3)⁻ + CH3 (X = SiCl3, trichlorosilyl)", "ωB97M-V": 0.82, "PBE0-D3(BJ)": 0.86, "r²SCAN-D4": 0.74, "B2GP-PLYP-D3(BJ)": 0.87, "CCSD(T)": 0.86}, {"member": "e⁻ + GaMe2(GeH3) → GaMe(GeH3)⁻ + CH3 (X = GeH3, germyl)", "ωB97M-V": 1.53, "PBE0-D3(BJ)": 1.53, "r²SCAN-D4": 1.39, "B2GP-PLYP-D3(BJ)": 1.57, "CCSD(T)": 1.53}, {"member": "e⁻ + GaMe2F → GaMeF⁻ + CH3 (X = F)", "ωB97M-V": 1.55, "PBE0-D3(BJ)": 1.57, "r²SCAN-D4": 1.43, "B2GP-PLYP-D3(BJ)": 1.58, "CCSD(T)": 1.57}, {"member": "e⁻ + GaMe2Cl → GaMeCl⁻ + CH3 (X = Cl)", "ωB97M-V": 1.29, "PBE0-D3(BJ)": 1.32, "r²SCAN-D4": 1.19, "B2GP-PLYP-D3(BJ)": 1.32, "CCSD(T)": 1.31}, {"member": "e⁻ + GaMe2Br → GaMeBr⁻ + CH3 (X = Br)", "ωB97M-V": 1.17, "PBE0-D3(BJ)": 1.2, "r²SCAN-D4": 1.07, "B2GP-PLYP-D3(BJ)": 1.2, "CCSD(T)": 1.18}, {"member": "e⁻ + GaMe2I → GaMeI⁻ + CH3 (X = I)", "ωB97M-V": 1.01, "PBE0-D3(BJ)": 1.04, "r²SCAN-D4": 0.92, "B2GP-PLYP-D3(BJ)": 1.05, "CCSD(T)": 1.02}, {"member": "e⁻ + GaMe2(NCO) → GaMe(NCO)⁻ + CH3 (X = NCO, isocyanato)", "ωB97M-V": 1.25, "PBE0-D3(BJ)": 1.28, "r²SCAN-D4": 1.15, "B2GP-PLYP-D3(BJ)": 1.26, "CCSD(T)": 1.23}, {"member": "e⁻ + GaMe2(NH2) → GaMe(NH2)⁻ + CH3 (X = NH2, amido)", "ωB97M-V": 2.12, "PBE0-D3(BJ)": 2.11, "r²SCAN-D4": 1.95, "B2GP-PLYP-D3(BJ)": 2.12, "CCSD(T)": 2.1}, {"member": "e⁻ + GaMe2(NHMe) → GaMe(NHMe)⁻ + CH3 (X = NHMe, methylamido)", "ωB97M-V": 2.06, "PBE0-D3(BJ)": 2.06, "r²SCAN-D4": 1.89, "B2GP-PLYP-D3(BJ)": 2.07, "CCSD(T)": 2.06}, {"member": "e⁻ + GaMe2(NHtBu) → GaMe(NHtBu)⁻ + CH3 (X = NHtBu, tert-butylamido)", "ωB97M-V": 2.01, "PBE0-D3(BJ)": 2.0, "r²SCAN-D4": 1.83, "B2GP-PLYP-D3(BJ)": 2.01}, {"member": "e⁻ + GaMe2(NMe2) → GaMe(NMe2)⁻ + CH3 (X = NMe2, dimethylamido)", "ωB97M-V": 2.02, "PBE0-D3(BJ)": 2.0, "r²SCAN-D4": 1.84, "B2GP-PLYP-D3(BJ)": 2.03, "CCSD(T)": 2.02}, {"member": "e⁻ + GaMe2(NEt2) → GaMe(NEt2)⁻ + CH3 (X = NEt2, diethylamido)", "ωB97M-V": 1.99, "PBE0-D3(BJ)": 1.99, "r²SCAN-D4": 1.82, "B2GP-PLYP-D3(BJ)": 2.01}, {"member": "e⁻ + GaMe2(NiPr2) → GaMe(NiPr2)⁻ + CH3 (X = NiPr2, diisopropylamido)", "ωB97M-V": 2.02, "PBE0-D3(BJ)": 2.0, "r²SCAN-D4": 1.83, "B2GP-PLYP-D3(BJ)": 2.03}, {"member": "e⁻ + GaMe2(NC4H8) → GaMe(NC4H8)⁻ + CH3 (X = NC4H8, pyrrolidino)", "ωB97M-V": 1.99, "PBE0-D3(BJ)": 1.98, "r²SCAN-D4": 1.8, "B2GP-PLYP-D3(BJ)": 2.0, "CCSD(T)": 1.97}, {"member": "e⁻ + GaMe2(NSi2H6) → GaMe(NSi2H6)⁻ + CH3 (X = NSi2H6, disilylamido)", "ωB97M-V": 1.41, "PBE0-D3(BJ)": 1.43, "r²SCAN-D4": 1.26, "B2GP-PLYP-D3(BJ)": 1.46, "CCSD(T)": 1.42}, {"member": "e⁻ + GaMe2(hmds) → GaMe(hmds)⁻ + CH3 (X = hmds, bis(trimethylsilyl)amido)", "ωB97M-V": 1.63, "PBE0-D3(BJ)": 1.66, "r²SCAN-D4": 1.49, "B2GP-PLYP-D3(BJ)": 1.65}, {"member": "e⁻ + GaMe2(OH) → GaMe(OH)⁻ + CH3 (X = OH, hydroxo)", "ωB97M-V": 1.82, "PBE0-D3(BJ)": 1.83, "r²SCAN-D4": 1.67, "B2GP-PLYP-D3(BJ)": 1.83, "CCSD(T)": 1.81}, {"member": "e⁻ + GaMe2(OMe) → GaMe(OMe)⁻ + CH3 (X = OMe, methoxo)", "ωB97M-V": 1.73, "PBE0-D3(BJ)": 1.73, "r²SCAN-D4": 1.57, "B2GP-PLYP-D3(BJ)": 1.74, "CCSD(T)": 1.74}, {"member": "e⁻ + GaMe2(OEt) → GaMe(OEt)⁻ + CH3 (X = OEt, ethoxo)", "ωB97M-V": 1.71, "PBE0-D3(BJ)": 1.71, "r²SCAN-D4": 1.55, "B2GP-PLYP-D3(BJ)": 1.73, "CCSD(T)": 1.72}, {"member": "e⁻ + GaMe2(OiPr) → GaMe(OiPr)⁻ + CH3 (X = OiPr, isopropoxo)", "ωB97M-V": 1.68, "PBE0-D3(BJ)": 1.67, "r²SCAN-D4": 1.52, "B2GP-PLYP-D3(BJ)": 1.69, "CCSD(T)": 1.68}, {"member": "e⁻ + GaMe2(OtBu) → GaMe(OtBu)⁻ + CH3 (X = OtBu, tert-butoxo)", "ωB97M-V": 1.71, "PBE0-D3(BJ)": 1.71, "r²SCAN-D4": 1.54, "B2GP-PLYP-D3(BJ)": 1.73}, {"member": "e⁻ + GaMe2(OCH2CF3) → GaMe(OCH2CF3)⁻ + CH3 (X = OCH2CF3, 2,2,2-trifluoroethoxo)", "ωB97M-V": 1.37, "PBE0-D3(BJ)": 1.37, "r²SCAN-D4": 1.22, "B2GP-PLYP-D3(BJ)": 1.39}, {"member": "e⁻ + GaMe2(OSiH3) → GaMe(OSiH3)⁻ + CH3 (X = OSiH3, siloxo)", "ωB97M-V": 1.45, "PBE0-D3(BJ)": 1.47, "r²SCAN-D4": 1.3, "B2GP-PLYP-D3(BJ)": 1.48, "CCSD(T)": 1.46}, {"member": "e⁻ + GaMe2(OSiMe3) → GaMe(OSiMe3)⁻ + CH3 (X = OSiMe3, trimethylsiloxo)", "ωB97M-V": 1.57, "PBE0-D3(BJ)": 1.6, "r²SCAN-D4": 1.43, "B2GP-PLYP-D3(BJ)": 1.59}, {"member": "e⁻ + GaMe2(SH) → GaMe(SH)⁻ + CH3 (X = SH, sulfanyl)", "ωB97M-V": 1.51, "PBE0-D3(BJ)": 1.52, "r²SCAN-D4": 1.38, "B2GP-PLYP-D3(BJ)": 1.52, "CCSD(T)": 1.5}, {"member": "e⁻ + GaMe2(SMe) → GaMe(SMe)⁻ + CH3 (X = SMe, methanethiolato)", "ωB97M-V": 1.55, "PBE0-D3(BJ)": 1.56, "r²SCAN-D4": 1.42, "B2GP-PLYP-D3(BJ)": 1.55, "CCSD(T)": 1.54}, {"member": "e⁻ + GaMe2(StBu) → GaMe(StBu)⁻ + CH3 (X = StBu, tert-butanethiolato)", "ωB97M-V": 1.49, "PBE0-D3(BJ)": 1.5, "r²SCAN-D4": 1.36, "B2GP-PLYP-D3(BJ)": 1.5}, {"member": "e⁻ + GaMe2(O2CH) → GaMe(O2CH)⁻ + CH3 (X = O2CH, formato)", "ωB97M-V": 1.68, "PBE0-D3(BJ)": 1.68, "r²SCAN-D4": 1.56, "B2GP-PLYP-D3(BJ)": 1.7, "CCSD(T)": 1.73}, {"member": "e⁻ + GaMe2(OAc) → GaMe(OAc)⁻ + CH3 (X = OAc, acetato)", "ωB97M-V": 1.82, "PBE0-D3(BJ)": 1.83, "r²SCAN-D4": 1.71, "B2GP-PLYP-D3(BJ)": 1.84, "CCSD(T)": 1.86}, {"member": "e⁻ + GaMe2(hfac) → GaMe(hfac)⁻ + CH3 (X = hfac, hexafluoroacetylacetonato)", "note": "The singlet of GaMe(hfac)⁻ lies too close to its triplet to be sure of its spin.", "ωB97M-V": 1.41, "PBE0-D3(BJ)": 1.23, "r²SCAN-D4": 1.0, "B2GP-PLYP-D3(BJ)": 1.42}, {"member": "e⁻ + GaMe2(Me-amd) → GaMe(Me-amd)⁻ + CH3 (X = Me-amd, N,N'-dimethylacetamidinato)", "ωB97M-V": 2.49, "PBE0-D3(BJ)": 2.48, "r²SCAN-D4": 2.28, "B2GP-PLYP-D3(BJ)": 2.52}, {"member": "e⁻ + GaMe2(iPr-amd) → GaMe(iPr-amd)⁻ + CH3 (X = iPr-amd, N,N'-diisopropylacetamidinato)", "ωB97M-V": 2.46, "PBE0-D3(BJ)": 2.47, "r²SCAN-D4": 2.25, "B2GP-PLYP-D3(BJ)": 2.49}, {"member": "e⁻ + GaMe2(dmae) → GaMe(dmae)⁻ + CH3 (X = dmae, 2-dimethylaminoethoxo)", "ωB97M-V": 2.41, "PBE0-D3(BJ)": 2.4, "r²SCAN-D4": 2.25, "B2GP-PLYP-D3(BJ)": 2.47}, {"member": "e⁻ + GaMe2(dmp) → GaMe(dmp)⁻ + CH3 (X = dmp, 3-dimethylaminopropyl)", "ωB97M-V": 2.85, "PBE0-D3(BJ)": 2.81, "r²SCAN-D4": 2.65, "B2GP-PLYP-D3(BJ)": 2.88}], "agreement": {"margin": 0.05, "all methods": {"on_each_member's_sign": {"agree": 54, "disagree": 0}, "on_each_pair's_order": {"agree": 1258, "disagree": 3, "too_close_to_tell": 170}}, "PBE0-D3(BJ) against ωB97M-V": {"on_each_member's_sign": {"agree": 54, "disagree": 0}, "on_each_pair's_order": {"agree": 1282, "disagree": 1, "too_close_to_tell": 148}, "mean_difference": 0.000185, "mean_absolute_difference_as_percent_of_the_mean_size": 1.2, "mean_absolute_difference_in_changes_between_members_as_percent_of_their_mean_size": 7.1}, "r²SCAN-D4 against ωB97M-V": {"on_each_member's_sign": {"agree": 54, "disagree": 0}, "on_each_pair's_order": {"agree": 1277, "disagree": 3, "too_close_to_tell": 151}, "mean_difference": -0.154, "mean_absolute_difference_as_percent_of_the_mean_size": 8.6, "mean_absolute_difference_in_changes_between_members_as_percent_of_their_mean_size": 11.4}, "B2GP-PLYP-D3(BJ) against ωB97M-V": {"on_each_member's_sign": {"agree": 54, "disagree": 0}, "on_each_pair's_order": {"agree": 1288, "disagree": 0, "too_close_to_tell": 143}, "mean_difference": 0.0128, "mean_absolute_difference_as_percent_of_the_mean_size": 1.0, "mean_absolute_difference_in_changes_between_members_as_percent_of_their_mean_size": 4.6}, "CCSD(T) against ωB97M-V": {"on_each_member's_sign": {"agree": 35, "disagree": 0}, "on_each_pair's_order": {"agree": 528, "disagree": 0, "too_close_to_tell": 67}, "mean_difference": -0.008, "mean_absolute_difference_as_percent_of_the_mean_size": 1.3, "mean_absolute_difference_in_changes_between_members_as_percent_of_their_mean_size": 7.1}}}]}